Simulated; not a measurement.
{"formula": "Y3Zn2Ga9", "space_group": "Immm", "property": "optical response and colour of a metal", "method": {"name": "r²SCAN", "program": "dft", "known_error": "In our tests on 21 metals, its reflectance near 633 nm missed the measured one by 4 percentage points in the median, but by 19 to 28 in copper, TiN and AuAl₂, and in an earlier test by 38 in VN."}, "notes": ["The spectrum is that of independent particles, without local fields or spin–orbit coupling. The free electrons' damping isn't calculated, but taken as 0.1 eV. The transitions between bands are smeared by 0.1 eV, and their lifetimes, which would smooth peaks and dips, are left out.", "A reflectance is a flat surface's at normal incidence, and the colour is that of its mirror reflection in daylight. They and ε are means over polarisations. The film is free-standing and has that mean ε, and the sunlight is AM1.5G. The sphere is far smaller than the wavelength, and a value for a range is a mean over photon energy. The dip is the lowest clear local minimum from 390 to 750 nm, and its place is only rough.", "The lowest plasmon is taken as the first energy at which ε₁ rises through zero with an ε₂ under 2, or under 5 if that zero is sharp. The strongest peak of energy loss can lie far higher. Over 8 eV ε₁ often grazes zero, so the plasmon can be many eV wide, and another zero could have counted. Its energy hasn't been tested against measurement."], "values": {"unscreened_plasma_energy_of_free_electrons_eV": 4.42, "least_unscreened_plasma_energy_over_polarisations_eV": 4.17, "polarisation_of_plasmon_and_onset": "none, as they are those of the mean ε", "lowest_plasmon_eV": 14.21, "interband_onset_eV": null, "reflectance_percent": {"450 nm": 61, "550 nm": 63, "633 nm": 63, "650 nm": 63}, "permittivity_at_633_nm": {"ε1": -3.7, "ε2": 29}, "dip_in_reflectance": {"wavelength_nm": 430, "reflectance_percent": 61}, "interband_ε2": {"0.5 eV": 81, "0.75 eV": 64, "1 eV": 53, "1.25 eV": 46, "1.5 eV": 36, "2 eV": 29, "3 eV": 21, "5 eV": 7.1}, "plasmonic_quality_−ε1/ε2_at_633_nm": 0.13, "colour_CIELAB": {"L*": 83, "a*": -1, "b*": 1, "C*": 1}, "sunlight_absorbed_by_an_opaque_piece_percent": 34, "daylight_through_a_10_nm_film_percent": 15, "width_of_hyperbolic_range_eV": 0.0, "absorption_of_a_small_sphere_in_water_um2_per_um3": {"400 to 700 nm": 11, "700 to 1350 nm": 3.6}, "mean_interband_ε2_from_800_to_2500_nm": 54}, "structure": {"cell": {"a": 4.17, "b": 9.971, "c": 12.382}, "sites": [["Y", "2a", 0, 0, 0], ["Y", "4i", 0, 0, 0.3212], ["Zn", "4h", 0, 0.217, 0.5], ["Ga", "2d", 0.5, 0, 0.5], ["Ga", "8l", 0, 0.2745, 0.14], ["Ga", "8l", 0, 0.3743, 0.3373]], "relaxed_in": "r²SCAN", "starting_structure": "a calculated one from the Alexandria database"}, "ground_state": {"method": "r²SCAN", "program": "dft", "energy_above_hull_meV_per_atom": 26, "magnetic_order": "none"}, "notes_on_the_results": {"notes": ["The free electrons' plasma energy is 4.42 eV (4.6 along a, 4.2 along b and 4.5 along c). With the transitions between bands, the lowest plasmon lies at 14.21 eV, where the mean ε₁ rises through zero and ε₂, with the free electrons' part, is 0.19.", "The mean ε₂ of the transitions between bands is already over 1 at 0.3 eV, the lowest energy that is looked at, so no onset is given. A clear window, in which it stays under 1 just above the plasmon, is looked for only where the plasmon lies under 5 eV.", "At 633 nm, by axis, ε is 0.61 + 28i along a, −13 + 26i along b and 0.87 + 34i along c. Depending on the polarisation, it reflects 59% along a, 68% along b and 62% along c, a contrast of 9 points.", "The absorption of a small sphere of it in water has no strong, clear peak between 0.5 and 5 eV, but rises to 61 μm² per μm³ by 5 eV. The sphere's plasmon needs ε₁ near −3.5 and a small ε₂.", "From 1.74 eV to 2.28 eV, ε₁ is negative for one polarisation and positive for another. But to count as hyperbolic it has to be larger in size than ε₂ in both, and no such range is 0.05 eV wide. Within that stretch it comes nearest at 2.16 eV, where ε is 1.5 + 29i along a, −9.5 + 23i along b and −5.7 + 34i along c."]}, "run_times": {"this_property": ["r²SCAN single point with independent-particle optics (14 atoms, 288 k-points, 144-point k-mesh for the optics, 179 bands, k·p interpolation between the k-points): 64 s on 16 vCPUs (AMD EPYC)."]}}